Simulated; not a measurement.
{"series": "elimination from an adsorbed fragment, as the reaction changes (crystal: Si; face: (001)-2×1; cover of the other sites: H; site: the two atoms of one dimer)", "what_changes": "the reaction", "about": "These values are gathered from the members' own records, and the series may have further members that aren't given here. A pair of members is compared in the methods that have both. The methods disagree on it if two put it in opposite orders, each by more than any stated margin, and it's otherwise too close to tell if one is within that margin. Signs are counted likewise. A percentage is null where the mean size is within the margin. Agreement between methods doesn't show that they're right.", "quantities": [{"quantity": "the barrier from the lowest earlier minimum on the surface to the saddle, in eV", "methods_and_checks": [{"for": ["AsH₂* + H* → AsH* + H₂(g), at the two atoms of one dimer (Si–AsH₂ and Si–H)", "GeH₃* → GeH* + H₂(g), at the two atoms of one dimer (Si–GeH₃ and Si–H)", "Ge₂H₅* → GeH* + GeH₄(g), at the two atoms of one dimer (Si–Ge₂H₅ and Si–H)", "PH₂* + H* → PH* + H₂(g), at the two atoms of one dimer (Si–PH₂ and Si–H)", "SiCl₃* + H* → SiCl₂* + HCl(g), at the two atoms of one dimer (Si–SiCl₃ and Si–H)", "SiH₂CH₃* + H* → SiH₂* + CH₄(g), at the two atoms of one dimer (Si–SiH₂CH₃ and Si–H)", "SiH₂CH₃* → SiH* + CH₄(g), at the two atoms of one dimer (Si–SiH₂CH₃ and Si–H)", "SiH₂Cl* + H* → SiH₂* + HCl(g), at the two atoms of one dimer (Si–SiH₂Cl and Si–H)", "SiH₂Cl* → SiH* + HCl(g), at the two atoms of one dimer (Si–SiH₂Cl and Si–H)", "SiH₃* → SiH* + H₂(g), at the two atoms of one dimer (Si–SiH₃ and Si–H)", "Si₂H₅* + H* → SiH₂* + SiH₄(g), at the two atoms of one dimer (Si–Si₂H₅ and Si–H)", "Si₂H₅* → SiH* + SiH₄(g), at the two atoms of one dimer (Si–Si₂H₅ and Si–H)", "SnH₃* → SnH* + H₂(g), at the two atoms of one dimer (Si–SnH₃ and Si–H)"], "about": "Plane-wave PAW DFT on slabs in the DFT code, with no zero-point terms. A learned potential proposed the structures, r²SCAN+rVV10 converged them, and any other method is a single point on those. This sort of step hasn't been checked against measurements. Where 17 of our saddles' energies from the gas were set against experiments, mostly for small molecules on silicon and metals, r²SCAN+rVV10 was off by 0.38 eV on average (70% of their mean size), and too low in 16. On the same structures the error was 0.30 eV (55%) in rev-vdW-DF2, 0.28 eV (51%) in RPBE. RPBE has no dispersion term, so can put a state that dispersion binds, as it does a large adsorbed molecule, far too high. The methods' agreement is therefore also counted without it. A value “on a cluster” is a hybrid's on the slab, corrected to the named method on a cluster that is cut from it, and so isn't independent of that hybrid's."}, {"for": ["BH₂* + H* → BH* + H₂(g), at the two atoms of one dimer (Si–BH₂ and Si–H)", "GeH₃* + H* → GeH₂* + H₂(g), at the two atoms of one dimer (Si–GeH₃ and Si–H)", "SiH₃* + H* → SiH₂* + H₂(g), at the two atoms of one dimer (Si–SiH₃ and Si–H)"], "about": "Plane-wave PAW DFT on slabs in the DFT code, with no zero-point terms. A learned potential proposed the structures, r²SCAN+rVV10 converged them, and any other method is a single point on those. This sort of step hasn't been checked against measurements. Where 17 of our saddles' energies from the gas were set against experiments, mostly for small molecules on silicon and metals, r²SCAN+rVV10 was off by 0.38 eV on average (70% of their mean size), and too low in 16. On the same structures the error was 0.30 eV (55%) in rev-vdW-DF2, 0.28 eV (51%) in RPBE. RPBE has no dispersion term, so can put a state that dispersion binds, as it does a large adsorbed molecule, far too high. The methods' agreement is therefore also counted without it."}], "members": [{"member": "AsH₂* + H* → AsH* + H₂(g), at the two atoms of one dimer (Si–AsH₂ and Si–H)", "note": "Its own record lists a doubt.", "r²SCAN+rVV10": 2.49, "CCSD(T) on a cluster": 2.61, "HSE06-D3(BJ)": 2.51, "rev-vdW-DF2": 2.25, "RPBE": 2.28, "ωB97M-V on a cluster": 2.53}, {"member": "BH₂* + H* → BH* + H₂(g), at the two atoms of one dimer (Si–BH₂ and Si–H)", "note": "Its own record lists a doubt.", "r²SCAN+rVV10": 2.72, "HSE06-D3(BJ)": 2.77, "rev-vdW-DF2": 2.52, "RPBE": 2.57, "ωB97M-V": 3.15}, {"member": "GeH₃* + H* → GeH₂* + H₂(g), at the two atoms of one dimer (Si–GeH₃ and Si–H)", "note": "Its own record lists a doubt.", "r²SCAN+rVV10": 2.45, "HSE06-D3(BJ)": 2.47, "rev-vdW-DF2": 2.26, "RPBE": 2.29, "ωB97M-V": 2.82}, {"member": "GeH₃* → GeH* + H₂(g), at the two atoms of one dimer (Si–GeH₃ and Si–H)", "note": "Its own record lists a doubt. In its lowest product a fragment is also bonded to a further atom of the surface, and other members may have missed such a form.", "r²SCAN+rVV10": 1.71, "CCSD(T) on a cluster": 1.89, "HSE06-D3(BJ)": 1.76, "rev-vdW-DF2": 1.54, "RPBE": 1.63, "ωB97M-V": 1.85}, {"member": "Ge₂H₅* → GeH* + GeH₄(g), at the two atoms of one dimer (Si–Ge₂H₅ and Si–H)", "note": "Only a part of the step has a saddle."}, {"member": "PH₂* + H* → PH* + H₂(g), at the two atoms of one dimer (Si–PH₂ and Si–H)", "note": "Its own record lists a doubt.", "r²SCAN+rVV10": 2.45, "HSE06-D3(BJ)": 2.5, "rev-vdW-DF2": 2.29, "RPBE": 2.31}, {"member": "SiCl₃* + H* → SiCl₂* + HCl(g), at the two atoms of one dimer (Si–SiCl₃ and Si–H)", "r²SCAN+rVV10": 2.89, "CCSD(T) on a cluster": 3.33, "HSE06-D3(BJ)": 2.97, "rev-vdW-DF2": 2.75, "RPBE": 2.68, "ωB97M-V": 3.32}, {"member": "SiH₂CH₃* + H* → SiH₂* + CH₄(g), at the two atoms of one dimer (Si–SiH₂CH₃ and Si–H)", "note": "Its own record lists a doubt.", "r²SCAN+rVV10": 2.87, "CCSD(T) on a cluster": 3.1, "HSE06-D3(BJ)": 2.8, "rev-vdW-DF2": 2.7, "RPBE": 2.79, "ωB97M-V": 3.06}, {"member": "SiH₂CH₃* → SiH* + CH₄(g), at the two atoms of one dimer (Si–SiH₂CH₃ and Si–H)", "r²SCAN+rVV10": 2.74, "CCSD(T) on a cluster": 2.89, "HSE06-D3(BJ)": 2.8, "rev-vdW-DF2": 2.58, "RPBE": 2.67, "ωB97M-V": 2.91}, {"member": "SiH₂Cl* + H* → SiH₂* + HCl(g), at the two atoms of one dimer (Si–SiH₂Cl and Si–H)", "r²SCAN+rVV10": 2.59, "CCSD(T) on a cluster": 3.0, "HSE06-D3(BJ)": 2.63, "rev-vdW-DF2": 2.46, "RPBE": 2.46, "ωB97M-V": 2.97}, {"member": "SiH₂Cl* → SiH* + HCl(g), at the two atoms of one dimer (Si–SiH₂Cl and Si–H)", "r²SCAN+rVV10": 2.9, "CCSD(T) on a cluster": 3.17, "HSE06-D3(BJ)": 2.91, "rev-vdW-DF2": 2.66, "RPBE": 2.75, "ωB97M-V": 3.16}, {"member": "SiH₃* + H* → SiH₂* + H₂(g), at the two atoms of one dimer (Si–SiH₃ and Si–H)", "note": "Its own record lists a doubt.", "r²SCAN+rVV10": 2.74, "HSE06-D3(BJ)": 2.75, "rev-vdW-DF2": 2.6, "RPBE": 2.62, "ωB97M-V": 3.19}, {"member": "SiH₃* → SiH* + H₂(g), at the two atoms of one dimer (Si–SiH₃ and Si–H)", "r²SCAN+rVV10": 2.15, "CCSD(T) on a cluster": 2.29, "HSE06-D3(BJ)": 2.16, "rev-vdW-DF2": 2.02, "RPBE": 2.1, "ωB97M-V": 2.22}, {"member": "Si₂H₅* + H* → SiH₂* + SiH₄(g), at the two atoms of one dimer (Si–Si₂H₅ and Si–H)", "r²SCAN+rVV10": 2.59, "HSE06-D3(BJ)": 2.58, "rev-vdW-DF2": 2.52, "RPBE": 2.55}, {"member": "Si₂H₅* → SiH* + SiH₄(g), at the two atoms of one dimer (Si–Si₂H₅ and Si–H)", "r²SCAN+rVV10": 1.88, "CCSD(T) on a cluster": 1.87, "HSE06-D3(BJ)": 1.79, "rev-vdW-DF2": 1.69, "RPBE": 1.95, "ωB97M-V": 1.74}, {"member": "SnH₃* → SnH* + H₂(g), at the two atoms of one dimer (Si–SnH₃ and Si–H)", "note": "Its own record lists a doubt.", "r²SCAN+rVV10": 1.33, "CCSD(T) on a cluster": 1.49, "HSE06-D3(BJ)": 1.42, "rev-vdW-DF2": 1.16, "RPBE": 1.22, "ωB97M-V": 1.56}], "agreement": {"margin": 0.03, "all methods but CCSD(T) on a cluster and RPBE and ωB97M-V on a cluster": {"on_each_member's_sign": {"agree": 15, "disagree": 0}, "on_each_pair's_order": {"agree": 87, "disagree": 9, "too_close_to_tell": 9}}, "all methods": {"on_each_member's_sign": {"agree": 15, "disagree": 0}, "on_each_pair's_order": {"agree": 86, "disagree": 11, "too_close_to_tell": 8}}, "HSE06-D3(BJ) against r²SCAN+rVV10": {"on_each_member's_sign": {"agree": 15, "disagree": 0}, "on_each_pair's_order": {"agree": 93, "disagree": 0, "too_close_to_tell": 12}, "mean_difference": 0.0213, "mean_absolute_difference_as_percent_of_the_mean_size": 1.8, "mean_absolute_difference_in_changes_between_members_as_percent_of_their_mean_size": 10.7}, "rev-vdW-DF2 against r²SCAN+rVV10": {"on_each_member's_sign": {"agree": 15, "disagree": 0}, "on_each_pair's_order": {"agree": 94, "disagree": 1, "too_close_to_tell": 10}, "mean_difference": -0.167, "mean_absolute_difference_as_percent_of_the_mean_size": 6.8, "mean_absolute_difference_in_changes_between_members_as_percent_of_their_mean_size": 9.6}, "ωB97M-V against r²SCAN+rVV10": {"on_each_member's_sign": {"agree": 12, "disagree": 0}, "on_each_pair's_order": {"agree": 54, "disagree": 4, "too_close_to_tell": 8}, "mean_difference": 0.248, "mean_absolute_difference_as_percent_of_the_mean_size": 11.3, "mean_absolute_difference_in_changes_between_members_as_percent_of_their_mean_size": 34.5}, "RPBE against r²SCAN+rVV10": {"on_each_member's_sign": {"agree": 15, "disagree": 0}, "on_each_pair's_order": {"agree": 93, "disagree": 0, "too_close_to_tell": 12}, "mean_difference": -0.109, "mean_absolute_difference_as_percent_of_the_mean_size": 4.8, "mean_absolute_difference_in_changes_between_members_as_percent_of_their_mean_size": 15.6}, "CCSD(T) on a cluster against r²SCAN+rVV10": {"on_each_member's_sign": {"agree": 10, "disagree": 0}, "on_each_pair's_order": {"agree": 40, "disagree": 1, "too_close_to_tell": 4}, "mean_difference": 0.209, "mean_absolute_difference_as_percent_of_the_mean_size": 9.0, "mean_absolute_difference_in_changes_between_members_as_percent_of_their_mean_size": 23.9}}}, {"quantity": "the largest rise on the whole way from the reactants to the products, any desorption included, in eV", "methods_and_checks": [{"for": ["AsH₂* + H* → AsH* + H₂(g), at the two atoms of one dimer (Si–AsH₂ and Si–H)", "GeH₃* → GeH* + H₂(g), at the two atoms of one dimer (Si–GeH₃ and Si–H)", "Ge₂H₅* → GeH* + GeH₄(g), at the two atoms of one dimer (Si–Ge₂H₅ and Si–H)", "PH₂* + H* → PH* + H₂(g), at the two atoms of one dimer (Si–PH₂ and Si–H)", "SiCl₃* + H* → SiCl₂* + HCl(g), at the two atoms of one dimer (Si–SiCl₃ and Si–H)", "SiH₂CH₃* + H* → SiH₂* + CH₄(g), at the two atoms of one dimer (Si–SiH₂CH₃ and Si–H)", "SiH₂CH₃* → SiH* + CH₄(g), at the two atoms of one dimer (Si–SiH₂CH₃ and Si–H)", "SiH₂Cl* + H* → SiH₂* + HCl(g), at the two atoms of one dimer (Si–SiH₂Cl and Si–H)", "SiH₂Cl* → SiH* + HCl(g), at the two atoms of one dimer (Si–SiH₂Cl and Si–H)", "SiH₃* → SiH* + H₂(g), at the two atoms of one dimer (Si–SiH₃ and Si–H)", "Si₂H₅* + H* → SiH₂* + SiH₄(g), at the two atoms of one dimer (Si–Si₂H₅ and Si–H)", "Si₂H₅* → SiH* + SiH₄(g), at the two atoms of one dimer (Si–Si₂H₅ and Si–H)", "SnH₃* → SnH* + H₂(g), at the two atoms of one dimer (Si–SnH₃ and Si–H)"], "about": "Plane-wave PAW DFT on slabs in the DFT code, with no zero-point terms. A learned potential proposed the structures, r²SCAN+rVV10 converged them, and any other method is a single point on those. This sort of step hasn't been checked against measurements. Where 17 of our saddles' energies from the gas were set against experiments, mostly for small molecules on silicon and metals, r²SCAN+rVV10 was off by 0.38 eV on average (70% of their mean size), and too low in 16. On the same structures the error was 0.30 eV (55%) in rev-vdW-DF2, 0.28 eV (51%) in RPBE. RPBE has no dispersion term, so can put a state that dispersion binds, as it does a large adsorbed molecule, far too high. The methods' agreement is therefore also counted without it. A value “on a cluster” is a hybrid's on the slab, corrected to the named method on a cluster that is cut from it, and so isn't independent of that hybrid's."}, {"for": ["BH₂* + H* → BH* + H₂(g), at the two atoms of one dimer (Si–BH₂ and Si–H)", "GeH₃* + H* → GeH₂* + H₂(g), at the two atoms of one dimer (Si–GeH₃ and Si–H)", "SiH₃* + H* → SiH₂* + H₂(g), at the two atoms of one dimer (Si–SiH₃ and Si–H)"], "about": "Plane-wave PAW DFT on slabs in the DFT code, with no zero-point terms. A learned potential proposed the structures, r²SCAN+rVV10 converged them, and any other method is a single point on those. This sort of step hasn't been checked against measurements. Where 17 of our saddles' energies from the gas were set against experiments, mostly for small molecules on silicon and metals, r²SCAN+rVV10 was off by 0.38 eV on average (70% of their mean size), and too low in 16. On the same structures the error was 0.30 eV (55%) in rev-vdW-DF2, 0.28 eV (51%) in RPBE. RPBE has no dispersion term, so can put a state that dispersion binds, as it does a large adsorbed molecule, far too high. The methods' agreement is therefore also counted without it."}], "members": [{"member": "AsH₂* + H* → AsH* + H₂(g), at the two atoms of one dimer (Si–AsH₂ and Si–H)", "note": "Its own record lists a doubt.", "r²SCAN+rVV10": 2.49, "CCSD(T) on a cluster": 2.61, "HSE06-D3(BJ)": 2.51, "rev-vdW-DF2": 2.25, "RPBE": 2.28, "ωB97M-V on a cluster": 2.53}, {"member": "BH₂* + H* → BH* + H₂(g), at the two atoms of one dimer (Si–BH₂ and Si–H)", "note": "Its own record lists a doubt.", "r²SCAN+rVV10": 2.72, "HSE06-D3(BJ)": 2.77, "rev-vdW-DF2": 2.52, "RPBE": 2.57, "ωB97M-V": 3.15}, {"member": "GeH₃* + H* → GeH₂* + H₂(g), at the two atoms of one dimer (Si–GeH₃ and Si–H)", "note": "Its own record lists a doubt.", "r²SCAN+rVV10": 2.45, "HSE06-D3(BJ)": 2.47, "rev-vdW-DF2": 2.33, "RPBE": 2.29, "ωB97M-V": 2.82}, {"member": "GeH₃* → GeH* + H₂(g), at the two atoms of one dimer (Si–GeH₃ and Si–H)", "note": "Its own record lists a doubt. In its lowest product a fragment is also bonded to a further atom of the surface, and other members may have missed such a form.", "r²SCAN+rVV10": 1.71, "CCSD(T) on a cluster": 1.89, "HSE06-D3(BJ)": 1.76, "rev-vdW-DF2": 1.54, "RPBE": 1.63, "ωB97M-V": 1.85}, {"member": "Ge₂H₅* → GeH* + GeH₄(g), at the two atoms of one dimer (Si–Ge₂H₅ and Si–H)", "note": "Its own record lists a doubt.", "r²SCAN+rVV10": 1.71, "CCSD(T) on a cluster": 1.79, "HSE06-D3(BJ)": 1.79, "rev-vdW-DF2": 1.48, "RPBE": 1.55, "ωB97M-V": 1.74}, {"member": "PH₂* + H* → PH* + H₂(g), at the two atoms of one dimer (Si–PH₂ and Si–H)", "note": "Its own record lists a doubt.", "r²SCAN+rVV10": 2.45, "HSE06-D3(BJ)": 2.5, "rev-vdW-DF2": 2.29, "RPBE": 2.31}, {"member": "SiCl₃* + H* → SiCl₂* + HCl(g), at the two atoms of one dimer (Si–SiCl₃ and Si–H)", "r²SCAN+rVV10": 2.89, "CCSD(T) on a cluster": 3.33, "HSE06-D3(BJ)": 2.97, "rev-vdW-DF2": 2.75, "RPBE": 2.68, "ωB97M-V": 3.32}, {"member": "SiH₂CH₃* + H* → SiH₂* + CH₄(g), at the two atoms of one dimer (Si–SiH₂CH₃ and Si–H)", "note": "Its own record lists a doubt.", "r²SCAN+rVV10": 2.87, "CCSD(T) on a cluster": 3.1, "HSE06-D3(BJ)": 2.8, "rev-vdW-DF2": 2.7, "RPBE": 2.79, "ωB97M-V": 3.06}, {"member": "SiH₂CH₃* → SiH* + CH₄(g), at the two atoms of one dimer (Si–SiH₂CH₃ and Si–H)", "r²SCAN+rVV10": 2.74, "CCSD(T) on a cluster": 2.89, "HSE06-D3(BJ)": 2.8, "rev-vdW-DF2": 2.58, "RPBE": 2.67, "ωB97M-V": 2.91}, {"member": "SiH₂Cl* + H* → SiH₂* + HCl(g), at the two atoms of one dimer (Si–SiH₂Cl and Si–H)", "r²SCAN+rVV10": 2.59, "CCSD(T) on a cluster": 3.0, "HSE06-D3(BJ)": 2.63, "rev-vdW-DF2": 2.46, "RPBE": 2.46, "ωB97M-V": 2.97}, {"member": "SiH₂Cl* → SiH* + HCl(g), at the two atoms of one dimer (Si–SiH₂Cl and Si–H)", "r²SCAN+rVV10": 2.9, "CCSD(T) on a cluster": 3.17, "HSE06-D3(BJ)": 2.91, "rev-vdW-DF2": 2.66, "RPBE": 2.75, "ωB97M-V": 3.16}, {"member": "SiH₃* + H* → SiH₂* + H₂(g), at the two atoms of one dimer (Si–SiH₃ and Si–H)", "note": "Its own record lists a doubt.", "r²SCAN+rVV10": 2.74, "HSE06-D3(BJ)": 2.75, "rev-vdW-DF2": 2.64, "RPBE": 2.62, "ωB97M-V": 3.19}, {"member": "SiH₃* → SiH* + H₂(g), at the two atoms of one dimer (Si–SiH₃ and Si–H)", "r²SCAN+rVV10": 2.15, "CCSD(T) on a cluster": 2.29, "HSE06-D3(BJ)": 2.16, "rev-vdW-DF2": 2.02, "RPBE": 2.1, "ωB97M-V": 2.22}, {"member": "Si₂H₅* + H* → SiH₂* + SiH₄(g), at the two atoms of one dimer (Si–Si₂H₅ and Si–H)", "r²SCAN+rVV10": 2.59, "HSE06-D3(BJ)": 2.58, "rev-vdW-DF2": 2.52, "RPBE": 2.55}, {"member": "Si₂H₅* → SiH* + SiH₄(g), at the two atoms of one dimer (Si–Si₂H₅ and Si–H)", "r²SCAN+rVV10": 2.06, "CCSD(T) on a cluster": 2.09, "HSE06-D3(BJ)": 2.08, "rev-vdW-DF2": 1.88, "RPBE": 1.98, "ωB97M-V": 2.01}, {"member": "SnH₃* → SnH* + H₂(g), at the two atoms of one dimer (Si–SnH₃ and Si–H)", "note": "Its own record lists a doubt.", "r²SCAN+rVV10": 1.33, "CCSD(T) on a cluster": 1.49, "HSE06-D3(BJ)": 1.42, "rev-vdW-DF2": 1.16, "RPBE": 1.22, "ωB97M-V": 1.56}], "agreement": {"margin": 0.03, "all methods but CCSD(T) on a cluster and RPBE and ωB97M-V on a cluster": {"on_each_member's_sign": {"agree": 16, "disagree": 0}, "on_each_pair's_order": {"agree": 102, "disagree": 9, "too_close_to_tell": 9}}, "all methods": {"on_each_member's_sign": {"agree": 16, "disagree": 0}, "on_each_pair's_order": {"agree": 101, "disagree": 11, "too_close_to_tell": 8}}, "HSE06-D3(BJ) against r²SCAN+rVV10": {"on_each_member's_sign": {"agree": 16, "disagree": 0}, "on_each_pair's_order": {"agree": 108, "disagree": 0, "too_close_to_tell": 12}, "mean_difference": 0.0319, "mean_absolute_difference_as_percent_of_the_mean_size": 1.7, "mean_absolute_difference_in_changes_between_members_as_percent_of_their_mean_size": 8.4}, "rev-vdW-DF2 against r²SCAN+rVV10": {"on_each_member's_sign": {"agree": 16, "disagree": 0}, "on_each_pair's_order": {"agree": 107, "disagree": 2, "too_close_to_tell": 11}, "mean_difference": -0.163, "mean_absolute_difference_as_percent_of_the_mean_size": 6.8, "mean_absolute_difference_in_changes_between_members_as_percent_of_their_mean_size": 10.6}, "ωB97M-V against r²SCAN+rVV10": {"on_each_member's_sign": {"agree": 13, "disagree": 0}, "on_each_pair's_order": {"agree": 66, "disagree": 3, "too_close_to_tell": 9}, "mean_difference": 0.238, "mean_absolute_difference_as_percent_of_the_mean_size": 10.4, "mean_absolute_difference_in_changes_between_members_as_percent_of_their_mean_size": 32.5}, "RPBE against r²SCAN+rVV10": {"on_each_member's_sign": {"agree": 16, "disagree": 0}, "on_each_pair's_order": {"agree": 107, "disagree": 0, "too_close_to_tell": 13}, "mean_difference": -0.121, "mean_absolute_difference_as_percent_of_the_mean_size": 5.1, "mean_absolute_difference_in_changes_between_members_as_percent_of_their_mean_size": 11.4}, "CCSD(T) on a cluster against r²SCAN+rVV10": {"on_each_member's_sign": {"agree": 11, "disagree": 0}, "on_each_pair's_order": {"agree": 50, "disagree": 1, "too_close_to_tell": 4}, "mean_difference": 0.201, "mean_absolute_difference_as_percent_of_the_mean_size": 8.7, "mean_absolute_difference_in_changes_between_members_as_percent_of_their_mean_size": 22.6}}}, {"quantity": "the reaction energy, in eV", "methods_and_checks": [{"for": ["AsH₂* + H* → AsH* + H₂(g), at the two atoms of one dimer (Si–AsH₂ and Si–H)", "GeH₃* → GeH* + H₂(g), at the two atoms of one dimer (Si–GeH₃ and Si–H)", "Ge₂H₅* → GeH* + GeH₄(g), at the two atoms of one dimer (Si–Ge₂H₅ and Si–H)", "PH₂* + H* → PH* + H₂(g), at the two atoms of one dimer (Si–PH₂ and Si–H)", "SiCl₃* + H* → SiCl₂* + HCl(g), at the two atoms of one dimer (Si–SiCl₃ and Si–H)", "SiH₂CH₃* + H* → SiH₂* + CH₄(g), at the two atoms of one dimer (Si–SiH₂CH₃ and Si–H)", "SiH₂CH₃* → SiH* + CH₄(g), at the two atoms of one dimer (Si–SiH₂CH₃ and Si–H)", "SiH₂Cl* + H* → SiH₂* + HCl(g), at the two atoms of one dimer (Si–SiH₂Cl and Si–H)", "SiH₂Cl* → SiH* + HCl(g), at the two atoms of one dimer (Si–SiH₂Cl and Si–H)", "SiH₃* → SiH* + H₂(g), at the two atoms of one dimer (Si–SiH₃ and Si–H)", "Si₂H₅* + H* → SiH₂* + SiH₄(g), at the two atoms of one dimer (Si–Si₂H₅ and Si–H)", "Si₂H₅* → SiH* + SiH₄(g), at the two atoms of one dimer (Si–Si₂H₅ and Si–H)", "SnH₃* → SnH* + H₂(g), at the two atoms of one dimer (Si–SnH₃ and Si–H)"], "about": "Plane-wave PAW DFT on slabs in the DFT code, with no zero-point terms. A learned potential proposed the structures, r²SCAN+rVV10 converged them, and any other method is a single point on those. This sort of step hasn't been checked against measurements. Where 17 of our saddles' energies from the gas were set against experiments, mostly for small molecules on silicon and metals, r²SCAN+rVV10 was off by 0.38 eV on average (70% of their mean size), and too low in 16. On the same structures the error was 0.30 eV (55%) in rev-vdW-DF2, 0.28 eV (51%) in RPBE. RPBE has no dispersion term, so can put a state that dispersion binds, as it does a large adsorbed molecule, far too high. The methods' agreement is therefore also counted without it. A value “on a cluster” is a hybrid's on the slab, corrected to the named method on a cluster that is cut from it, and so isn't independent of that hybrid's."}, {"for": ["BH₂* + H* → BH* + H₂(g), at the two atoms of one dimer (Si–BH₂ and Si–H)", "GeH₃* + H* → GeH₂* + H₂(g), at the two atoms of one dimer (Si–GeH₃ and Si–H)", "SiH₃* + H* → SiH₂* + H₂(g), at the two atoms of one dimer (Si–SiH₃ and Si–H)"], "about": "Plane-wave PAW DFT on slabs in the DFT code, with no zero-point terms. A learned potential proposed the structures, r²SCAN+rVV10 converged them, and any other method is a single point on those. This sort of step hasn't been checked against measurements. Where 17 of our saddles' energies from the gas were set against experiments, mostly for small molecules on silicon and metals, r²SCAN+rVV10 was off by 0.38 eV on average (70% of their mean size), and too low in 16. On the same structures the error was 0.30 eV (55%) in rev-vdW-DF2, 0.28 eV (51%) in RPBE. RPBE has no dispersion term, so can put a state that dispersion binds, as it does a large adsorbed molecule, far too high. The methods' agreement is therefore also counted without it."}], "members": [{"member": "AsH₂* + H* → AsH* + H₂(g), at the two atoms of one dimer (Si–AsH₂ and Si–H)", "note": "Its own record lists a doubt.", "r²SCAN+rVV10": 0.93, "CCSD(T) on a cluster": 1.02, "HSE06-D3(BJ)": 1.0, "rev-vdW-DF2": 0.85, "RPBE": 0.78, "ωB97M-V on a cluster": 1.08}, {"member": "BH₂* + H* → BH* + H₂(g), at the two atoms of one dimer (Si–BH₂ and Si–H)", "note": "Its own record lists a doubt.", "r²SCAN+rVV10": 1.58, "HSE06-D3(BJ)": 1.7, "rev-vdW-DF2": 1.43, "RPBE": 1.3, "ωB97M-V": 1.77}, {"member": "GeH₃* + H* → GeH₂* + H₂(g), at the two atoms of one dimer (Si–GeH₃ and Si–H)", "note": "Its own record lists a doubt.", "r²SCAN+rVV10": 1.27, "HSE06-D3(BJ)": 1.35, "rev-vdW-DF2": 1.19, "RPBE": 1.1, "ωB97M-V": 1.45}, {"member": "GeH₃* → GeH* + H₂(g), at the two atoms of one dimer (Si–GeH₃ and Si–H)", "note": "Its own record lists a doubt. In its lowest product a fragment is also bonded to a further atom of the surface, and other members may have missed such a form.", "r²SCAN+rVV10": 1.41, "HSE06-D3(BJ)": 1.41, "rev-vdW-DF2": 1.16, "RPBE": 1.2, "ωB97M-V": 1.44}, {"member": "Ge₂H₅* → GeH* + GeH₄(g), at the two atoms of one dimer (Si–Ge₂H₅ and Si–H)", "note": "Its own record lists a doubt.", "r²SCAN+rVV10": 1.69, "CCSD(T) on a cluster": 1.73, "HSE06-D3(BJ)": 1.72, "rev-vdW-DF2": 1.46, "RPBE": 1.32, "ωB97M-V": 1.67}, {"member": "PH₂* + H* → PH* + H₂(g), at the two atoms of one dimer (Si–PH₂ and Si–H)", "note": "Its own record lists a doubt.", "r²SCAN+rVV10": 1.14, "CCSD(T) on a cluster": 1.24, "HSE06-D3(BJ)": 1.22, "rev-vdW-DF2": 1.07, "RPBE": 0.99, "ωB97M-V on a cluster": 1.3}, {"member": "SiCl₃* + H* → SiCl₂* + HCl(g), at the two atoms of one dimer (Si–SiCl₃ and Si–H)", "r²SCAN+rVV10": 2.35, "CCSD(T) on a cluster": 2.48, "HSE06-D3(BJ)": 2.39, "rev-vdW-DF2": 2.23, "RPBE": 1.79, "ωB97M-V": 2.56}, {"member": "SiH₂CH₃* + H* → SiH₂* + CH₄(g), at the two atoms of one dimer (Si–SiH₂CH₃ and Si–H)", "note": "Its own record lists a doubt.", "r²SCAN+rVV10": 1.11, "HSE06-D3(BJ)": 1.16, "rev-vdW-DF2": 1.07, "RPBE": 0.82, "ωB97M-V": 1.29}, {"member": "SiH₂CH₃* → SiH* + CH₄(g), at the two atoms of one dimer (Si–SiH₂CH₃ and Si–H)", "r²SCAN+rVV10": 1.81, "CCSD(T) on a cluster": 1.88, "HSE06-D3(BJ)": 1.76, "rev-vdW-DF2": 1.64, "RPBE": 1.51, "ωB97M-V": 1.85}, {"member": "SiH₂Cl* + H* → SiH₂* + HCl(g), at the two atoms of one dimer (Si–SiH₂Cl and Si–H)", "r²SCAN+rVV10": 2.15, "CCSD(T) on a cluster": 2.24, "HSE06-D3(BJ)": 2.18, "rev-vdW-DF2": 2.07, "RPBE": 1.83, "ωB97M-V": 2.3}, {"member": "SiH₂Cl* → SiH* + HCl(g), at the two atoms of one dimer (Si–SiH₂Cl and Si–H)", "r²SCAN+rVV10": 2.86, "CCSD(T) on a cluster": 2.88, "HSE06-D3(BJ)": 2.78, "rev-vdW-DF2": 2.63, "RPBE": 2.53, "ωB97M-V": 2.85}, {"member": "SiH₃* + H* → SiH₂* + H₂(g), at the two atoms of one dimer (Si–SiH₃ and Si–H)", "note": "Its own record lists a doubt.", "r²SCAN+rVV10": 1.35, "HSE06-D3(BJ)": 1.44, "rev-vdW-DF2": 1.3, "RPBE": 1.2, "ωB97M-V": 1.55}, {"member": "SiH₃* → SiH* + H₂(g), at the two atoms of one dimer (Si–SiH₃ and Si–H)", "r²SCAN+rVV10": 2.08, "CCSD(T) on a cluster": 2.18, "HSE06-D3(BJ)": 2.08, "rev-vdW-DF2": 1.89, "RPBE": 1.84, "ωB97M-V": 2.12}, {"member": "Si₂H₅* + H* → SiH₂* + SiH₄(g), at the two atoms of one dimer (Si–Si₂H₅ and Si–H)", "r²SCAN+rVV10": 1.35, "CCSD(T) on a cluster": 1.44, "HSE06-D3(BJ)": 1.49, "rev-vdW-DF2": 1.31, "RPBE": 1.07, "ωB97M-V on a cluster": 1.45}, {"member": "Si₂H₅* → SiH* + SiH₄(g), at the two atoms of one dimer (Si–Si₂H₅ and Si–H)", "r²SCAN+rVV10": 2.06, "CCSD(T) on a cluster": 2.09, "HSE06-D3(BJ)": 2.08, "rev-vdW-DF2": 1.88, "RPBE": 1.77, "ωB97M-V": 2.01}, {"member": "SnH₃* → SnH* + H₂(g), at the two atoms of one dimer (Si–SnH₃ and Si–H)", "note": "Its own record lists a doubt.", "r²SCAN+rVV10": 0.65, "CCSD(T) on a cluster": 0.63, "HSE06-D3(BJ)": 0.7, "rev-vdW-DF2": 0.45, "RPBE": 0.42, "ωB97M-V": 0.74}], "agreement": {"margin": 0.03, "all methods but CCSD(T) on a cluster and RPBE and ωB97M-V on a cluster": {"on_each_member's_sign": {"agree": 16, "disagree": 0}, "on_each_pair's_order": {"agree": 113, "disagree": 3, "too_close_to_tell": 4}}, "all methods": {"on_each_member's_sign": {"agree": 16, "disagree": 0}, "on_each_pair's_order": {"agree": 108, "disagree": 6, "too_close_to_tell": 6}}, "HSE06-D3(BJ) against r²SCAN+rVV10": {"on_each_member's_sign": {"agree": 16, "disagree": 0}, "on_each_pair's_order": {"agree": 114, "disagree": 1, "too_close_to_tell": 5}, "mean_difference": 0.0419, "mean_absolute_difference_as_percent_of_the_mean_size": 3.6, "mean_absolute_difference_in_changes_between_members_as_percent_of_their_mean_size": 9.8}, "rev-vdW-DF2 against r²SCAN+rVV10": {"on_each_member's_sign": {"agree": 16, "disagree": 0}, "on_each_pair's_order": {"agree": 113, "disagree": 2, "too_close_to_tell": 5}, "mean_difference": -0.135, "mean_absolute_difference_as_percent_of_the_mean_size": 8.4, "mean_absolute_difference_in_changes_between_members_as_percent_of_their_mean_size": 12.8}, "ωB97M-V against r²SCAN+rVV10": {"on_each_member's_sign": {"agree": 13, "disagree": 0}, "on_each_pair's_order": {"agree": 74, "disagree": 2, "too_close_to_tell": 2}, "mean_difference": 0.0946, "mean_absolute_difference_as_percent_of_the_mean_size": 6.2, "mean_absolute_difference_in_changes_between_members_as_percent_of_their_mean_size": 16.1}, "RPBE against r²SCAN+rVV10": {"on_each_member's_sign": {"agree": 16, "disagree": 0}, "on_each_pair's_order": {"agree": 110, "disagree": 2, "too_close_to_tell": 8}, "mean_difference": -0.27, "mean_absolute_difference_as_percent_of_the_mean_size": 16.8, "mean_absolute_difference_in_changes_between_members_as_percent_of_their_mean_size": 16.7}, "CCSD(T) on a cluster against r²SCAN+rVV10": {"on_each_member's_sign": {"agree": 11, "disagree": 0}, "on_each_pair's_order": {"agree": 54, "disagree": 0, "too_close_to_tell": 1}, "mean_difference": 0.0673, "mean_absolute_difference_as_percent_of_the_mean_size": 4.1, "mean_absolute_difference_in_changes_between_members_as_percent_of_their_mean_size": 6.5}, "ωB97M-V on a cluster against r²SCAN+rVV10": {"on_each_member's_sign": {"agree": 3, "disagree": 0}, "on_each_pair's_order": {"agree": 3, "disagree": 0}, "mean_difference": 0.137, "mean_absolute_difference_as_percent_of_the_mean_size": 12.0, "mean_absolute_difference_in_changes_between_members_as_percent_of_their_mean_size": 14.3}}}]}